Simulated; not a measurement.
{"property": "core-level binding energies and their shifts (XPS)", "surface": "β-Si₃N₄(0001) with 6.0 NH₂ and 6.0 NH per nm²", "species": "What this step leaves on the surface.", "step": "First ligand exchange, on β-Si₃N₄(0001) with 6.0 NH₂ and 6.0 NH per nm²: Hf(MeCp)₂Me(OMe) binds at N–H and loses Me as CH₄", "equation": "N–H* + Hf(MeCp)₂Me(OMe) → N–Hf(MeCp)₂(OMe)* + CH₄", "notation": "A star marks what is bound to the surface. MeCp is methylcyclopentadienyl, Me is methyl and OMe is methoxo.", "molecules": ["Hf(MeCp)₂Me(OMe), methoxo(methyl)bis(methylcyclopentadienyl)hafnium", "CH₄, methane"], "structure_from": "r²SCAN+rVV10 in our DFT code relaxed it, after a search with a learned potential. In that functional the step's energy is -1.37 eV, where a negative one is downhill. That doesn't show that the step occurs, and the product may have lower forms.", "series": ["Core levels after a step on several surfaces: Hf(MeCp)₂Me(OMe) binds at X–H and loses Me as CH₄, changing the surface", "Core levels after a step on β-Si₃N₄(0001) with 6.0 NH₂ and 6.0 NH per nm²: M(MeCp)₂Me(OMe) binds at N–H and loses Me as CH₄, changing the central atom M"], "slab": "The slab was cut from the bulk crystal, with five atomic planes. Its lowest layers are held at the bulk's places, and their cut bonds are capped with H. Its top was annealed with the learned potential PET-MAD-S 1.6, and r²SCAN+rVV10 then chose among several forms. Here its cell has 45 Si, 69 N, 61 H, Hf, 13 C and O in all, on 1.50 nm², which makes 0.67 of the added species per nm². The crystal's own narrow channels run straight through the slab, to its held back.", "definition": "A binding energy is the energy that takes one electron out of that atom's core shell, with the other electrons relaxed and the nuclei held, as in the main line of an X-ray photoelectron spectrum (XPS). It counts from the clean face's vacuum level, with the substrate's own lines held where they are on the clean face, as spectra are aligned in practice. A measured spectrum counts from the sample's Fermi level, and so lies several eV lower, so it's the distances between the lines here, the substrate's included, that compare with one. A shift is this line less the other, so that a positive one is a higher binding energy. Its initial-state part is the change in the depth of the shell's Kohn–Sham level without a hole, and its final-state part is the rest, which is negative where the hole is better screened. Satellites, multiplets and vibrations are left out.", "method": "Plane-wave PAW DFT in VASP 6.6.1, in r²SCAN, HSE06 and PBEsol, all on that one structure, with a cutoff of 450 eV, real-space projectors, Gaussian smearing of 0.05 eV, the Γ point, and the Coulomb kernel cut off across the vacuum. The PAW files are Si_GW, N_GW, H, Hf_sv_GW, C and O. Each energy is the difference of two self-consistent total energies, with and without the hole (ΔSCF). The hole is spherical and has no spin, and the rest of the core is frozen. The runs have no spin. The electron leaves the slab. Our own classical correction turns the thin slab, with a hole in every cell, into a thick solid with one hole. It treats the hole as a charge in a layered dielectric (after Komsa and Pasquarello, Phys. Rev. Lett. 110, 095505, 2013), whose permittivity is the slab's own answer to a field in r²SCAN. With a hole the bands' fillings are held, with few or no empty bands, so VASP's warnings of too few bands and of their order are expected. The energy is minimised until a step gains under 3 meV, or for at most 16 steps (twice, if those still gain over 30), in PBEsol from the ground state's orbitals, and then in each other functional from the last one's. That aims at the state which grows out of the ground state, though where the hole pulls an empty level down, electrons can drift into it. Charges are Bader's, from critic2, and count the hole's own. They're only a rough guide to a shift, since a hole makes its atom's basin swell, and the border between two atoms of one element moves easily. So a species' gain of Bader electrons overstates what the hole draws from the slab, most of all where its atom is bonded to the surface. A bond here is a distance within about 0.4 Å of the sum of two covalent radii.", "scale": "The calculation gives only differences, so each functional is made to match one measured line of each element, which no shift depends on: Hf 4f7/2 at 14.2 eV from the Fermi level in hafnium (as given by the X-Ray Data Booklet), with HSE06 made to match r²SCAN on HfCl4 gas instead; O 1s at 539.9 eV in H2O gas (as given by Ozaki et al., 2016); C 1s at 290.84 eV in CH4 gas (as given by Wang and Chong, 2025); N 1s at 405.52 eV in NH3 gas (as given by Jana and Herbert, 2023); Si 2p3/2 at 107.1 eV in SiH4 gas (our estimate from the 107.3 eV that Ozaki et al., 2016 give for Si 2p, which we take for the doublet's centre). ", "known_errors": "Our lab check was on OH, water and small molecules on oxides, half of them on TiO₂. r²SCAN missed 14 measured shifts between two lines of one element in one sample by 0.30 eV on average, or 11% of their mean size (HSE06 by 0.31 eV and PBEsol by 0.29 eV), and by 1.1 at most, and had the right sign in 14 of the 14 of 0.2 eV or more. It missed 4 distances between lines of unlike elements by 0.34 eV on average, or 0.16% (HSE06 by 0.26 eV and PBEsol by 0.53 eV), and by 0.5 at most. That met our own marks. It had no case like this one, with such a species on this sort of substrate, so these values' errors may be larger. A transition metal's own line in a compound is less sure: r²SCAN missed 6 measured shifts of Ti, Cr, Fe and Co between gases by 0.45 eV on average, or 18% (HSE06 by 0.30 eV). The scale of Hf is set in a metallic crystal, and carries over to other materials less well. On such scales r²SCAN's binding energies of gases were off from measurements by -0.1 to +0.1 eV for Sn, -1.2 to -0.3 eV for Ti, -1.1 to -0.3 eV for Cr, +0.3 to +0.4 eV for Fe and +0.2 to +0.9 eV for Co (at most 0.3%), and no other element was tested. A distance between such a line and another element's has that error too, and shifts between like compounds should be surer. On the molecules by which we chose the PAW files, r²SCAN's shifts differed on average from those of all-electron PySCF, whose whole core relaxes, by 0.04 eV for Hf (2%; 3 molecules; 0.25 eV in the final-state part alone), 0.03 eV for O (2%; 8 molecules; 0.05 eV in the final-state part alone), 0.05 eV for C (1%; 10 molecules; 0.03 eV in the final-state part alone), 0.04 eV for N (1%; 8 molecules; 0.02 eV in the final-state part alone) and 0.18 eV for Si (7%; 6 molecules; 0.11 eV in the final-state part alone). In tests on a few insulators and semiconductors, a line moved by 0.03 eV on average and 0.16 at most with the holes twice as far apart, at the same coverage (21 holes, in PBEsol); by 0.03 eV on average and 0.10 at most with a thicker slab (9 holes, in PBEsol); by 0.01 eV on average and 0.08 at most with a finer k-mesh (15 holes, in PBEsol); by 0.03 eV on average and 0.13 at most with a cutoff of 600 eV and exact projectors (9 holes, in r²SCAN). Between our thin slabs of one compound, the distance of the substrate's own lines from each other varies by up to about 0.4 eV (0.7 in SrTiO₃). No shift of a surface species from a free molecule was checked against measurements, and such a one also has the error of the face's vacuum level. The lines are for this coverage, and include the field of the species in the other cells. In three PBEsol tests outside metals, a quarter of the coverage moved a line by 0.14 to 0.37 eV, or 14 to 27% of the species' change to the vacuum level. A line also depends on its structure: bonds 0.02 Å shorter moved one molecule's Hf 4f by 0.22 eV.", "substrate": {"about": "Its own lines are of a hole on one atom near the clean slab's middle, which is only 4 Å under its outermost atoms, moved by their initial-state shifts to the mean of that element's atoms there.", "binding_energy_eV": {"Si 2p3/2": {"r²SCAN": 104.67, "HSE06": 104.68, "PBEsol": 104.55}, "N 1s": {"r²SCAN": 400.42, "HSE06": 400.44, "PBEsol": 400.55}}, "standard_deviation_of_those_atoms'_levels_in_r²SCAN_eV": {"Si": 0.05, "N": 0.1}, "electronic_permittivity_in_the_slab's_middle_in_r²SCAN": 4.1, "change_of_the_vacuum_level_from_the_clean_face's_in_r²SCAN_eV": -0.15}, "lines": [{"line": "Hf 4f7/2", "atom": "Hf1", "which_is": "Hf in C13H17HfO, bonded to O and 10 C, and to N of the surface", "atoms_like_it_with_itself": 1, "bond_lengths_ang": {"O": [1.96], "C": "2.50 to 2.63", "surface N": [2.08]}, "height_over_the_clean_face's_outermost_heavy_atom_ang": 2.2, "binding_energy_eV": {"r²SCAN": 20.26, "HSE06": 20.17, "PBEsol": 19.97}, "shifts": [{"from": "free Hf(MeCp)2Me(OMe)'s Hf bonded to O and 11 C", "eV": {"r²SCAN": -0.57, "HSE06": -0.52, "PBEsol": -0.65}, "initial-state_part_in_r²SCAN_eV": 0.29, "final-state_part_in_r²SCAN_eV": -0.86}], "in_r²SCAN": {"bader_charge_without_and_with_the_hole_e": [2.32, 2.26], "species'_gain_of_bader_electrons_with_the_hole": 0.27, "correction_for_the_hole's_images_already_included_eV": 2.48}}, {"line": "O 1s", "atom": "O2", "which_is": "O in C13H17HfO, bonded to C and Hf", "atoms_like_it_with_itself": 1, "bond_lengths_ang": {"C": [1.4], "Hf": [1.96]}, "hydrogen_bonds": ["accepted from N, 2.22 Å from the H"], "height_over_the_clean_face's_outermost_heavy_atom_ang": 2.2, "binding_energy_eV": {"r²SCAN": 535.59, "HSE06": 535.51, "PBEsol": 535.72}, "shifts": [{"from": "free Hf(MeCp)2Me(OMe)'s O bonded to C and Hf", "eV": {"r²SCAN": -0.85, "HSE06": -0.83, "PBEsol": -0.9}, "initial-state_part_in_r²SCAN_eV": 0.05, "final-state_part_in_r²SCAN_eV": -0.9}], "in_r²SCAN": {"bader_charge_without_and_with_the_hole_e": [-1.22, -0.72], "species'_gain_of_bader_electrons_with_the_hole": 0.13, "correction_for_the_hole's_images_already_included_eV": 2.48}}, {"line": "C 1s", "atom": "C3", "which_is": "C in C13H17HfO, bonded to H, 2 C and Hf", "atoms_like_it_with_itself": 8, "bond_lengths_ang": {"H": [1.08], "C": [1.41, 1.42], "Hf": [2.6]}, "height_over_the_clean_face's_outermost_heavy_atom_ang": 4.2, "binding_energy_eV": {"r²SCAN": 288.76, "HSE06": 288.84, "PBEsol": 288.81}, "shifts": [{"from": "free Hf(MeCp)2Me(OMe)'s C bonded to H, 2 C and Hf (the mean of 8 such atoms, at 289.80 eV in r²SCAN, which lie from 289.61 to 289.94)", "eV": {"r²SCAN": -1.05, "HSE06": -1.04, "PBEsol": -1.09}, "initial-state_part_in_r²SCAN_eV": -0.17, "final-state_part_in_r²SCAN_eV": -0.88}], "in_r²SCAN": {"bader_charge_without_and_with_the_hole_e": [-0.17, -1.28], "species'_gain_of_bader_electrons_with_the_hole": 0.16, "range_of_the_like_atoms'_initial-state_shifts_from_this_one_eV": [-0.27, 0.08], "correction_for_the_hole's_images_already_included_eV": 2.57}}, {"line": "C 1s", "atom": "C4", "which_is": "C in C13H17HfO, bonded to 3 H and O", "atoms_like_it_with_itself": 1, "bond_lengths_ang": {"H": [1.09, 1.1, 1.1], "O": [1.4]}, "height_over_the_clean_face's_outermost_heavy_atom_ang": 2.9, "binding_energy_eV": {"r²SCAN": 290.84, "HSE06": 290.84, "PBEsol": 290.77}, "shifts": [{"from": "free Hf(MeCp)2Me(OMe)'s C bonded to 3 H and O", "eV": {"r²SCAN": -0.89, "HSE06": -0.87, "PBEsol": -0.94}, "initial-state_part_in_r²SCAN_eV": 0.0, "final-state_part_in_r²SCAN_eV": -0.89}], "in_r²SCAN": {"bader_charge_without_and_with_the_hole_e": [0.56, -0.55], "species'_gain_of_bader_electrons_with_the_hole": 0.1, "correction_for_the_hole's_images_already_included_eV": 2.52}}, {"line": "C 1s", "atom": "C5", "which_is": "C in C13H17HfO, bonded to 3 C and Hf", "atoms_like_it_with_itself": 2, "bond_lengths_ang": {"C": [1.41, 1.41, 1.49], "Hf": [2.63]}, "height_over_the_clean_face's_outermost_heavy_atom_ang": 3.5, "binding_energy_eV": {"r²SCAN": 289.08, "HSE06": 289.17, "PBEsol": 289.16}, "shifts": [{"from": "free Hf(MeCp)2Me(OMe)'s C bonded to 3 C and Hf", "eV": {"r²SCAN": -0.92, "HSE06": -0.92, "PBEsol": -0.96}, "initial-state_part_in_r²SCAN_eV": -0.1, "final-state_part_in_r²SCAN_eV": -0.82}], "in_r²SCAN": {"bader_charge_without_and_with_the_hole_e": [-0.13, -1.25], "species'_gain_of_bader_electrons_with_the_hole": 0.13, "range_of_the_like_atoms'_initial-state_shifts_from_this_one_eV": [0.0, 0.08], "correction_for_the_hole's_images_already_included_eV": 2.55}}, {"line": "C 1s", "atom": "C6", "which_is": "C in C13H17HfO, bonded to 3 H and C", "atoms_like_it_with_itself": 2, "bond_lengths_ang": {"H": [1.09, 1.09, 1.09], "C": [1.49]}, "height_over_the_clean_face's_outermost_heavy_atom_ang": 4.0, "binding_energy_eV": {"r²SCAN": 289.74, "HSE06": 289.76, "PBEsol": 289.7}, "shifts": [{"from": "free Hf(MeCp)2Me(OMe)'s C bonded to 3 H and C", "eV": {"r²SCAN": -0.76, "HSE06": -0.75, "PBEsol": -0.8}, "initial-state_part_in_r²SCAN_eV": -0.02, "final-state_part_in_r²SCAN_eV": -0.74}], "in_r²SCAN": {"bader_charge_without_and_with_the_hole_e": [0.05, -1.12], "species'_gain_of_bader_electrons_with_the_hole": 0.1, "range_of_the_like_atoms'_initial-state_shifts_from_this_one_eV": [0.0, 0.18], "correction_for_the_hole's_images_already_included_eV": 2.63}}, {"line": "N 1s", "atom": "N7", "which_is": "surface N bonded to H and Si, and to Hf of the species", "atoms_like_it_with_itself": 1, "bond_lengths_ang": {"H": [1.03], "Si": [1.72], "species Hf": [2.08]}, "hydrogen_bonds": ["accepted from N, 2.36 Å from the H", "donated to N, 2.06 Å from the H"], "height_over_the_clean_face's_outermost_heavy_atom_ang": 0.1, "binding_energy_eV": {"r²SCAN": 400.36, "HSE06": 400.38, "PBEsol": 400.5}, "shifts": [{"from": "the substrate's own line", "eV": {"r²SCAN": -0.06, "HSE06": -0.06, "PBEsol": -0.05}, "initial-state_part_in_r²SCAN_eV": 0.01, "final-state_part_in_r²SCAN_eV": -0.07}], "in_r²SCAN": {"bader_charge_without_and_with_the_hole_e": [-1.8, -1.49], "correction_for_the_hole's_images_already_included_eV": 2.3}}], "agreement_of_the_functionals": {"shifts_whose_sign_they_agree_on": 6, "shifts_whose_sign_they_disagree_on": 0, "other_shifts_within_0.1_eV_of_zero_in_one_or_more": 1, "their_mean_span": "0.06 eV, or 8% of the shifts' mean size"}, "clean_face's_top_atoms'_binding_energies_in_r²SCAN_eV": ["N bonded to 2 H and Si, 0.0 Å deep: 402.16", "N bonded to H and 2 Si, 1.5 Å deep: 400.95", "N bonded to 3 Si, 1.2 Å deep: 400.59", "N bonded to 3 Si, 2.9 Å deep: 400.64"], "structure": {"about": "In Å, with z along the outward normal. The atoms with lines are numbered, and the rest of the species and the slab's nearest atoms follow.", "cell_ang": [[13.158, 0.0, 0.0], [-6.579, 11.395, 0.0], [0.0, 0.0, 25.0]], "atoms": ["Hf1 0.00 0.00 0.00", "O2 0.30 1.93 0.06", "C3 -1.54 -0.21 2.08", "C4 0.81 3.05 0.71", "C5 -2.08 0.87 1.35", "C6 -2.23 2.28 1.83", "N7 -0.12 -0.34 -2.05", "C 1.28 -1.41 1.71", "C 1.99 -0.19 1.64", "C 2.18 0.78 2.76", "C 2.53 -0.10 0.33", "C 2.16 -1.26 -0.39", "C 1.37 -2.06 0.45", "H 0.76 -1.78 2.58", "H 2.77 1.64 2.44", "H 2.71 0.30 3.59", "H 1.23 1.15 3.16", "H 3.10 0.74 -0.05", "H 2.42 -1.48 -1.41", "H 0.93 -3.01 0.19", "C -2.51 0.38 0.10", "C -2.29 -1.02 0.07", "C -1.69 -1.39 1.29", "H -1.12 -0.15 3.07", "H -3.27 2.47 2.12", "H -1.98 2.99 1.04", "H -1.60 2.48 2.69", "H -2.94 0.99 -0.69", "H -2.49 -1.69 -0.76", "H -1.39 -2.39 1.57", "H 0.51 3.97 0.18", "H 1.91 3.03 0.75", "H 0.44 3.12 1.74", "H -0.19 -1.35 -2.24", "Si -0.57 0.46 -3.51", "H -3.40 -0.33 -2.18", "H 1.79 2.77 -1.36", "H 2.01 0.07 -2.97", "H 3.96 0.31 -2.09", "H -2.68 -3.57 -2.07", "H -2.60 1.39 -2.99", "H 3.99 -2.44 -2.98", "H -4.72 -0.91 -1.33", "H -1.39 3.01 -1.33", "H 1.85 -4.81 -1.30", "N 4.62 -0.45 -2.19", "N -4.38 -0.58 -2.22", "H 0.88 -2.95 -2.99", "H 5.08 -0.66 -1.32", "N 0.09 2.05 -3.43", "N -2.27 0.68 -3.64", "N -1.92 3.31 -2.14", "H 3.22 -4.22 -2.04", "N -0.16 -0.38 -5.00", "N 2.24 3.16 -2.17", "N 0.09 -2.84 -3.63", "N -1.97 -4.28 -2.17"]}, "run_times": ["the ground state of a slab in VASP, in PBEsol and then r²SCAN and then HSE06, with its answer to a field (190 atoms): 2,820 s on 16 vCPUs (AMD EPYC).", "a core hole of a slab in VASP, in PBEsol and then r²SCAN and then HSE06, 7 runs (190 atoms): 1,011 to 1,952 s each on 16 vCPUs (AMD EPYC, Intel Xeon)."]}